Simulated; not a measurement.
{"formula": "ZrRu2RhB", "space_group": "P4/mmm", "property": "orbital make-up of the electronic states", "method": {"name": "r²SCAN, with Löwdin's projections of the states", "program": "our DFT code", "known_error": "In our tests on 61 crystals, our DFT code and VASP agreed within 0.05 eV on a centre and 1 point on a share nine times in ten, but another choice of orbitals often changes a share by 10 to 60% of itself, and typically moves a centre by 0.1 eV, or by 0.3 for an early metal's d and 0.7 for a metal's p."}, "notes": ["Our DFT code projects the states on free atoms' orbitals, made orthogonal by Löwdin's method, and our own script averages over energy, so counts and shares are approximate.", "A shell's centre is the mean energy of the middle 80% of its filled states, over all its element's atoms, and its marks are the means around their 10% and 90% points. Its count includes its share of the bonds, so a formally empty shell has one too.", "Energies are from the Fermi level, and states are counted down to −12 eV, or −17 for Zr 4d and B 2p. A shell may have gaps between its marks, so its centre is a mean and needn't be a level. Weight in a distant band can pull a mark far out, and the centre too.", "Densities of states are of both spins, and are converged to about 5%, except beside narrow peaks and in dips. Those at the Fermi level are averaged over about 0.1 eV, so beside a steep edge they take in its tail.", "The rest of the states lies in shells that aren't named, such as most elements' outer s, or in no orbital, as between the atoms. Most metals' empty p shells aren't projected on, so their neighbours' counts and shares take in part of that weight."], "structure": {"cell": {"a": 4.123, "c": 4.059}, "sites": [["Zr", "1a", 0, 0, 0], ["Ru", "2e", 0, 0.5, 0.5], ["Rh", "1c", 0.5, 0.5, 0], ["B", "1d", 0.5, 0.5, 0.5]], "relaxed_in": "r²SCAN", "starting_structure": "a calculated one from the Alexandria database"}, "values": {"filled_shells": {"Zr 4d": {"electrons_per_atom": 2.7, "centre_eV": -2.72, "lower_mark_eV": -4.8, "upper_mark_eV": -1.0}, "Ru 4d": {"electrons_per_atom": 7.3, "centre_eV": -2.66, "lower_mark_eV": -5.4, "upper_mark_eV": -0.9}, "Rh 4d": {"electrons_per_atom": 8.2, "centre_eV": -3.31, "lower_mark_eV": -5.6, "upper_mark_eV": -1.3}, "B 2p": {"electrons_per_atom": 2.4, "centre_eV": -4.65, "lower_mark_eV": -6.6, "upper_mark_eV": -1.5}}, "states_at_the_fermi_level_per_eV_per_atom": 0.34, "mean_states_per_eV_per_atom_in_ranges_from_the_fermi_level": {"−1.5 to 0 eV": 0.89, "−0.3 to 0 eV": 0.32, "0 to 0.3 eV": 0.38, "0 to 1.5 eV": 0.29}, "shares_at_the_fermi_level_percent": {"Ru 4d": 72, "Rh 4d": 18, "Zr 4d": 3, "B 2p": 1, "the rest": 6}, "states_at_the_fermi_level_per_eV_per_atom_of_its_element": {"Zr 4d": 0.052, "Ru 4d": 0.6, "Rh 4d": 0.31, "B 2p": 0.015}}, "ground_state": {"method": "r²SCAN", "program": "our DFT code", "energy_above_hull_meV_per_atom": 18, "magnetic_order": "none"}, "notes_on_the_results": {"notes": ["Within 1.5 eV of the Fermi level the density of states, per eV and atom and averaged over about 0.1 eV, is highest (1.89) at −1.15 eV. It stays above half of that from −1.73 to −0.83 eV, which reaches beyond those 1.5 eV. Within 1.5 eV of the Fermi level it is lowest (0.031) at +1.10 eV."]}, "run_times": {"this_property": ["Our DFT code, r²SCAN single point with density of states (5 atoms, 9×9×9 k-mesh, 16×16×16 k-mesh for the density of states): 23 s on 4 vCPUs (AMD EPYC)."]}}